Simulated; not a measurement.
{"formula": "Ag2NpO4", "space_group": "C2/m", "property": "relaxed structure and formation energy", "method": {"name": "r²SCAN+U (U = 1 eV on Np)", "program": "dft", "known_error": "On 18 oxides and halides of Np and Pu in our tests, each left out of the fit of its elements' energies, it missed measured formation enthalpies by 0.04 eV per atom on average, but, partly against estimated enthalpies, it put some halides 0.05 to 0.27 too low."}, "notes": ["A learned potential took the relaxation's first steps, and DFT finished it. No distortion of lower symmetry was looked for, except any that an order of spins or orbitals brings, so the crystal may be unstable against one.", "The values with spin–orbit coupling rest on a further run, with no atom moved and the spins started along c. All the others leave it out.", "The hull is built from a list of measured and predicted phases of these elements, in the same method. Most of those were relaxed by a learned potential and then loosely by DFT, which in a few left the potential's cell as it was.", "The energies of the metals with a U, and of O₂, F₂ and Cl₂, each have a shift that is fitted to measured formation enthalpies.", "A label such as O1 counts that element's sites, in the structure's order.", "The formation energy is relative to fcc Ag, Np's fitted energy and O₂'s fitted energy.", "Our list of phases has no other structure of this formula, so none was compared.", "The moments on neptunium are the spins alone, without the orbital moment, which opposes the spin and is usually as large or larger. The real moments on neptunium, and their order, may be quite different, or they may vanish.", "Neptunium has no stable isotope, so this crystal is radioactive.", "Its gap is called direct or indirect in the zone of the magnetic cell, which is twice as large as the crystal's primitive cell and folds its bands.", "The formation energy isn't corrected for spin–orbit coupling.", "In our tests on NpO₂ and PuO₂, the gap in r²SCAN+U was 0.9 to 1.4 eV too narrow (against the measured gaps in McCleskey et al., J. Appl. Phys. 113, 013515, 2013).", "With spin–orbit coupling a gap in r²SCAN+U is usually too narrow, so it needn't be nearer the real one than the gap without.", "r²SCAN+U can choose the wrong magnetic order, or give one to a crystal that really has none."], "caution": "Some of these results are doubtful; see the notes after them.", "values": {"formation_energy_eV_per_atom": -1.744, "energy_above_hull_meV_per_atom": 0, "band_gap_eV": 1.44, "gap_is_direct": false, "least_direct_gap_eV": 1.47, "density_g_per_cm3": 8.24, "volume_Å3_per_atom": 14.87, "magnetic_order": "antiferromagnetic", "kind_of_order_is_decided_in_this_method": true, "net_moment_μB_per_formula_unit": 0.0, "band_gap_with_spin_orbit_eV": 1.11, "dimensions_of_bonding": 3, "is_polar": false, "nearest_neighbours_Å": {"Np–O": 1.92, "Ag–O": 2.12}, "neighbours": {"Ag": "4 O (1 at 2.12, 1 at 2.20 and 2 at 2.56 Å, the nearest two 176° apart) and 2 Ag at 3.01 Å [AgO₄, with angles of 81, 86, 102 and 176°]", "Np": "6 O (2 at 1.92 and 4 at 2.17 Å, the nearest two 180° apart) [NpO₆ octahedron, uneven bonds, angles 73 to 107°]", "O1": "1 Np at 1.92 Å and 3 Ag (1 at 2.20 and 2 at 2.56 Å)", "O2": "1 Ag at 2.12 Å and 2 Np at 2.17 Å"}, "shortest_distances_of_other_pairs_Å": {"Ag–Np": 3.48, "Np–Np": 3.49}, "lowest_mixture_of_other_formulas": [{"formula": "Np2O5", "space_group": "C2/c", "share_of_atoms": 0.5, "formation_energy_eV_per_atom": -3.232, "structure_is_from": "the Materials Project"}, {"formula": "AgO", "space_group": "P2_1/c", "share_of_atoms": 0.286, "formation_energy_eV_per_atom": -0.23, "structure_is_from": "the Materials Project"}, {"formula": "Ag2O", "space_group": "Pn-3m", "share_of_atoms": 0.214, "formation_energy_eV_per_atom": -0.197, "structure_is_from": "the Materials Project"}], "energy_above_that_mixture_meV_per_atom": -20}, "structure": {"cell": {"a": 12.773, "b": 3.491, "c": 5.138, "beta": 114.68}, "sites": [["Ag", "4i", 0.2993, 0, 0.2619], ["Np", "2a", 0, 0, 0], ["O", "4i", 0.1421, 0, 0.3375], ["O", "4i", 0.4433, 0, 0.1581]], "relaxed_in": "r²SCAN+U (U = 1 eV on Np)", "before_relaxation": {"source": "a calculated one from the Alexandria database", "space_group": "C2/m", "cell": {"a": 12.857, "b": 3.512, "c": 5.226, "beta": 113.3}, "sites": [["Ag", "4i", 0.2986, 0, 0.2621], ["Np", "2a", 0, 0, 0], ["O", "4i", 0.1403, 0, 0.3318], ["O", "4i", 0.4434, 0, 0.1569]]}}, "notes_on_the_results": {"notes": ["Through its 4 O, Ag shares edges with 2 Ag, and corners with 2 Ag (Ag–O–Ag 86°) and 5 Np. Through its 6 O, Np shares edges with 2 Np, and corners with 10 Ag.", "The relaxed crystal is itself among the listed phases, one from Alexandria.", "Occupations of the f shells' natural orbitals, out of 1 for each spin, with U = 1 eV on Np: Np, majority 0.99, 0.51, 0.30, 0.26, 0.17, 0.15, 0.10 and minority 0.41, 0.23, 0.20, 0.16, 0.12, 0.10, 0.01. These 5f orbitals are found without spin–orbit coupling, which would mix them, so the real states are combinations of them.", "The electrons with a U may settle in several states, and this is the lowest that a search found in this cell."]}, "run_times": {"relaxation_and_ground_state": ["The learned potential PET-OMat, first guess at the structure, which DFT may not use (7 atoms): 11 s on 4 vCPUs (AMD EPYC).", "r²SCAN+U single point, 14 runs: from 14 s (7 atoms, 96 k-points, light settings) to 38 s (7 atoms, 240 k-points, spin-polarised, light settings) on 4 vCPUs (Intel Xeon), summing to 5.9 min.", "r²SCAN+U single point, 4 runs (spin-polarised): from 5 s (14 atoms, 60 k-points, light settings) to 17 s (7 atoms, 96 k-points) on 16 vCPUs, summing to 46 s.", "r²SCAN+U search for the lowest filling of the orbitals, 2 runs (spin-polarised, light settings): 13 s (7 atoms, 36 k-points) and 22 s (14 atoms, 18 k-points) on 4 vCPUs (Intel Xeon).", "r²SCAN+U relaxation, 4 runs (spin-polarised): from 17 s (7 atoms, 384 k-points, 2 steps) to 2.3 min (14 atoms, 240 k-points, 3 steps) on 16 vCPUs, summing to 5.7 min.", "r²SCAN+U single point with band energies, 2 runs (14 atoms, 240 k-points, spin-polarised): 60 s (bands at 51 k-points) and 1.7 min (bands at 190 k-points) on 16 vCPUs (Intel Xeon).", "r²SCAN+U single point with band energies (14 atoms, 36 k-points, bands at 12 k-points, spin-polarised): 52 s on 4 vCPUs (Intel Xeon).", "r²SCAN+U+SOC single point with band energies, 2 runs (14 atoms, 36 k-points): 58 s (bands at 12 k-points) and 16 min (with a search for the band edges over many further k-points) on 16 vCPUs.", "Together these used 7.4 vCPU-hours."]}}